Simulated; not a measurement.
{"formula": "K3LaGe2O7", "space_group": "P6_3/mmc", "property": "spin–orbit splittings at the band edges", "method": {"name": "r²SCAN with spin–orbit coupling", "program": "dft", "known_error": "In our tests on 11 semiconductors with no atom heavier than tellurium, r²SCAN's split-off energies were typically 5% under the measured ones (in Carrier and Wei, arXiv:cond-mat/0403409), while its gaps are usually too narrow, and its spin splittings have had only one test against measurement (Sakano et al., arXiv:1205.3005)."}, "notes": ["The bands, and so the gap, were made self-consistent with spin–orbit coupling, with no atom moved.", "The crystal has an inversion, which with time reversal keeps every level twofold, so no band's spins are split.", "The remaining notes are on the crystal's structure and ground state.", "The gap in r²SCAN is typically 20 to 30% too narrow, by our tests."], "values": {"r²SCAN_gap_without_the_coupling_eV": 3.87, "r²SCAN_gap_with_the_coupling_eV": 3.87, "valence_top_at": "Γ", "conduction_bottom_at": "Γ", "valence_spin_splitting_meV": 0, "valence_spin_splitting_coefficient_α_eV_Å": 0, "conduction_spin_splitting_meV": 0, "conduction_spin_splitting_coefficient_α_eV_Å": 0}, "structure": {"cell": {"a": 6.095, "c": 15.143}, "sites": [["K", "2b", 0, 0, 0.25], ["K", "4f", "1/3", "2/3", 0.5819], ["La", "2a", 0, 0, 0], ["Ge", "4f", "1/3", "2/3", 0.1337], ["O", "2c", "1/3", "2/3", 0.25], ["O", "12k", 0.1769, 0.3538, 0.0972]], "relaxed_in": "r²SCAN", "starting_structure": "a guess, made by putting other elements into another crystal's structure, and relaxing or resizing it with learned potentials"}, "ground_state": {"method": "r²SCAN", "program": "dft", "energy_above_hull_meV_per_atom": 8, "magnetic_order": "none"}, "notes_on_the_results": {"notes": ["Without the coupling, neither edge is a threefold level that lies clear of the other bands, so no split-off energy is given."]}, "run_times": {"this_property": ["r²SCAN+SOC single point with band energies (26 atoms, 32 k-points, with a search for the band edges over many further k-points): 12 s on 16 vCPUs (AMD EPYC)."]}}